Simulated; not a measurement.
{"formula": "Fr2PdP2", "space_group": "Cmcm", "property": "band gap", "method": {"name": "HSE06, without phonons or spin–orbit coupling, but for the values that name the coupling", "program": "dft", "known_error": "In our tests on nine compounds of Pd, Pt or Ir without moments, none an oxide, fluoride or chloride, HSE06 missed the measured gap by 0.3 eV on average, either way."}, "notes": ["HSE06's band edges were sought on its k-mesh, at points where the ground state's bands lie at or near their edges, and where its own levels pointed to a narrower gap. So a place that symmetry doesn't fix is usually taken from those bands, and is only rough.", "The change that spin–orbit coupling makes to the gap is from HSE06 made self-consistent with it.", "Coordinates of k are in the reciprocal axes of the conventional cell.", "The remaining notes are on the crystal's structure and ground state.", "Nearly all the compounds of Fr from which the hull is built are copies of like elements' compounds, so a missing competing phase is likelier than usual."], "structure": {"cell": {"a": 6.966, "b": 15.027, "c": 6.226}, "sites": [["Fr", "4c", 0, 0.2143, 0.25], ["Fr", "4c", 0, 0.5861, 0.25], ["Pd", "4a", 0, 0, 0], ["P", "8g", 0.1555, 0.9014, 0.25]], "relaxed_in": "r²SCAN+rVV10", "starting_structure": "a guess, made by putting other elements into another crystal's structure, with its cell estimated from like compounds, by learned potentials and a fit to DFT's volumes"}, "values": {"band_gap_eV": 1.41, "gap_type": "indirect", "valence_top_at": "near k = (0, 0, 0.47)", "conduction_bottom_at": "near k = (0.36, 1, 0.3)", "least_direct_gap_eV": 1.87, "least_direct_gap_at": "near k = (0.36, 1, 0.3)", "band_gap_with_spin_orbit_eV": 1.41, "least_direct_gap_with_spin_orbit_eV": 1.87}, "ground_state": {"method": "r²SCAN+rVV10", "program": "dft", "energy_above_hull_meV_per_atom": 0, "band_gap_eV": 1.02, "band_gap_with_spin_orbit_eV": 1.03, "magnetic_order": "none"}, "run_times": {"this_property": ["HSE06 single point with band energies (10 atoms, 48 k-points, bands at 7 k-points): 15 s on 32 vCPUs (AMD EPYC).", "HSE06 single point with band energies (10 atoms, 3×3×3 k-mesh, bands at 3 k-points): 20 s on 16 vCPUs (Intel Xeon).", "HSE06+SOC single point with band energies (10 atoms, 3×3×3 k-mesh, bands at 3 k-points): 26 min on 16 vCPUs (AMD EPYC).", "Together these used 7.3 vCPU-hours."]}}